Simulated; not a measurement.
{"formula": "Sc6GeAs2Te3", "space_group": "C2/m", "property": "orbital make-up of the electronic states", "method": {"name": "r²SCAN, with Löwdin's projections of the states", "program": "our DFT code", "known_error": "In our tests on 61 crystals, our DFT code and VASP agreed within 0.05 eV on a centre and 1 point on a share nine times in ten, but another choice of orbitals often changes a share by 10 to 60% of itself, and typically moves a centre by 0.1 eV, or by 0.3 for an early metal's d and 0.7 for a metal's p."}, "notes": ["Our DFT code projects the states on free atoms' orbitals, made orthogonal by Löwdin's method, and our own script averages over energy, so counts and shares are approximate.", "A shell's centre is the mean energy of the middle 80% of its filled states, over all its element's atoms, and its marks are the means around their 10% and 90% points. Its count includes its share of the bonds, so a formally empty shell has one too.", "Energies are from the Fermi level, and states are counted down to −17 eV. A shell may have gaps between its marks, so its centre is a mean and needn't be a level. Weight in a distant band can pull a mark far out, and the centre too.", "Densities of states are of both spins, and are converged to about 5%, except beside narrow peaks and in dips. Those at the Fermi level are averaged over about 0.1 eV, so beside a steep edge they take in its tail.", "The rest of the states lies in shells that aren't named, such as most elements' outer s, or in no orbital, as between the atoms. Most metals' empty p shells aren't projected on, so their neighbours' counts and shares take in part of that weight.", "The d shell of Sc is wide enough to take in part of the neighbours' states, so its weight in the filled states and at the Fermi level can be too high.", "These states are calculated without spin–orbit coupling, which would split Te 5p."], "structure": {"cell": {"a": 17.637, "b": 3.993, "c": 8.114, "beta": 104.54}, "sites": [["Sc", "4i", 0.1576, 0, 0.1008], ["Sc", "4i", 0.1743, 0, 0.5646], ["Sc", "4i", 0.4936, 0, 0.7707], ["Ge", "2a", 0, 0, 0], ["As", "4i", 0.3332, 0, 0.666], ["Te", "2c", 0, 0, 0.5], ["Te", "4i", 0.3323, 0, 0.167]], "relaxed_in": "r²SCAN", "starting_structure": "a calculated one from the Alexandria database"}, "values": {"filled_shells": {"Sc 3d": {"electrons_per_atom": 1.8, "centre_eV": -2.81, "lower_mark_eV": null, "upper_mark_eV": -0.4}, "Ge 4s": {"electrons_per_atom": 1.5, "centre_eV": -8.68, "lower_mark_eV": -9.0, "upper_mark_eV": -7.2}, "Ge 4p": {"electrons_per_atom": 3.5, "centre_eV": -2.17, "lower_mark_eV": -4.3, "upper_mark_eV": -1.4}, "As 4s": {"electrons_per_atom": 1.6, "centre_eV": -11.49, "lower_mark_eV": -11.8, "upper_mark_eV": -10.8}, "As 4p": {"electrons_per_atom": 4.1, "centre_eV": -3.4, "lower_mark_eV": -5.0, "upper_mark_eV": -2.3}, "Te 5s": {"electrons_per_atom": 1.7, "centre_eV": -12.35, "lower_mark_eV": -12.9, "upper_mark_eV": -11.3}, "Te 5p": {"electrons_per_atom": 4.7, "centre_eV": -3.97, "lower_mark_eV": -5.4, "upper_mark_eV": -2.4}}, "states_at_the_fermi_level_per_eV_per_atom": 0.4, "mean_states_per_eV_per_atom_in_ranges_from_the_fermi_level": {"−1.5 to 0 eV": 0.19, "−0.3 to 0 eV": 0.32, "0 to 0.3 eV": 0.45, "0 to 1.5 eV": 0.86}, "shares_at_the_fermi_level_percent": {"Sc 3d": 86, "Te 5p": 4, "As 4p": 2, "Ge 4p": 2, "the rest": 5}, "states_at_the_fermi_level_per_eV_per_atom_of_its_element": {"Sc 3d": 0.68, "Ge 4s": 0.003, "Ge 4p": 0.075, "As 4s": 0.003, "As 4p": 0.046, "Te 5s": 0.002, "Te 5p": 0.069}}, "ground_state": {"method": "r²SCAN", "program": "our DFT code", "energy_above_hull_meV_per_atom": 22, "magnetic_order": "none"}, "notes_on_the_results": {"notes": ["Part of Sc 3d lies far down, among the s bands, which pull its lower mark down to −7.3 eV, so that isn't given as a value.", "Within 1.5 eV of the Fermi level the density of states, per eV and atom and averaged over about 0.1 eV, is highest (1.96) at the upper end of that range. Within 1.5 eV of the Fermi level it is lowest (0.095) at −0.85 eV."]}, "run_times": {"this_property": ["Our DFT code, r²SCAN single point with density of states (12 atoms, 405 k-points, 2,601-point k-mesh for the density of states): 1.8 min on 16 vCPUs (AMD EPYC)."]}}